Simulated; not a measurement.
{"formula": "NaCu2CmF8", "space_group": "I422", "property": "magnetic ordering temperature, exchange couplings and magnons", "method": {"name": "r²SCAN+U (U = 3 eV on Cu) fit to collinear orders' energies, with a classical Monte Carlo", "program": "The DFT code and UppASD 6.0.2", "known_error": "Our tests had too few crystals with such spins to give its error."}, "notes": ["The couplings are from the energies of collinear orders, with the relaxed crystal held. 13 runs were made, in cells of up to 24 atoms. The k-meshes have 36 to 75 points.", "The Curie–Weiss temperature is much rougher than an ordering temperature, and can have the wrong sign where couplings compete.", "With a U the couplings and magnons may still be too strong. Classical spins order too low, which can hide that in the temperature.", "The remaining notes are on the crystal's structure and ground state.", "Nearly all the compounds of Cm from which the hull is built are copies of like elements' compounds, so a missing competing phase is likelier than usual.", "In our tests on five chlorides and bromides, the gap in r²SCAN with a U was up to 1.5 eV too narrow. We have tested no fluoride, whose gap may be several eV too narrow.", "With spin–orbit coupling a gap in r²SCAN+U is usually too narrow, so it needn't be nearer the real one than the gap without.", "r²SCAN+U can choose the wrong magnetic order, or give one to a crystal that really has none."], "values": {"curie_temperature_K": null}, "structure": {"cell": {"a": 5.438, "c": 10.458}, "sites": [["Na", "2a", 0, 0, 0], ["Cu", "4d", 0, 0.5, 0.25], ["Cm", "2b", 0, 0, 0.5], ["F", "16k", 0.1734, 0.3185, 0.6241]], "relaxed_in": "r²SCAN+U (U = 3 eV on Cu)", "starting_structure": "a calculated one, made by putting other elements into a structure from the Materials Project or the Crystallography Open Database, with its cell estimated from like compounds, by learned potentials and a fit to DFT's volumes"}, "ground_state": {"method": "r²SCAN+U", "program": "dft", "energy_above_hull_meV_per_atom": 1, "magnetic_order": "ferrimagnetic"}, "notes_on_the_results": {"notes": ["Because of the f moments of Cm, none of the figures below is given as a value.", "They are fitted to E = −Σ J e·e over pairs of unit vectors, so a positive J favours parallel spins. There are 7 couplings, out to 6.5 Å, which take in those of longer bonds. Of the couplings, 1 is too small to tell from none, and taken as none. The fit has no separate term for one bond within that reach, at 6.49 Å, so its coupling is either missing or taken in by others. The fit misses the energies by 0.00 meV per spin, where those energies span 12 meV per spin. The spins are Cu 1.0 and Cm 7.0 μB, by the orders' net moments. Spin–orbit coupling is left out, and the functional describes the f moments of Cm badly, so what follows may be far from the truth.", "The chief couplings in meV, each with the first atom's number of such neighbours and how their spins lie: Cu–Cm −2.28 (4 at 3.77 Å, opposed); Cu–Cu +0.02 (4 at 3.85 Å, parallel), −0.02 (2 at 5.23 Å, parallel), −0.17 (4 at 6.49 Å, parallel), −0.07 (4 at 6.49 Å, parallel); Cm–Cm −0.02 (4 at 5.44 Å, parallel).", "All of one atom's couplings add up to: Cu +8.19, Cm +18.2 meV. In such a sum each counts as positive where it favours this order. In the model, parallel spins lie 12 meV per spin above this order, with the structure held.", "In the model this order is stable against every small turn, so no spiral, canting or other order lies lower.", "In a classical Monte Carlo (UppASD) it orders at 32 K, against 48 K in mean field. The Curie–Weiss temperature is −20 K for these classical spins. In a ferrimagnet the Curie–Weiss temperature describes only the susceptibility far above the transition, and says little about the transition itself.", "Magnons, by UppASD's linear spin-wave theory without anisotropy: their band is 18 meV wide, and the stiffness D of ħω = Dq² is 28 meV Å², the geometric mean of three principal values that run from 24 to 39. That is an exchange stiffness A of 0.36 pJ/m.", "With the same couplings, quantum spins that all had one S would have mean-field and Curie–Weiss temperatures (S + 1)/S times as large as these classical ones. But the model's moments differ in size, and if the real spins do too, no such factor holds."]}, "run_times": {"this_property": ["r²SCAN+U single point, 11 runs (spin-polarised): from 35 s (12 atoms, 75 k-points) to 3.4 min (24 atoms, 36 k-points) on 4 vCPUs (Intel Xeon), summing to 21 min.", "r²SCAN+U single point, 2 runs (24 atoms, 36 k-points, spin-polarised): 41 to 59 s each on 16 vCPUs (Intel Xeon).", "UppASD, classical Heisenberg Monte Carlo temperature scan with the model's ground state and spin waves (3 spins and 24 couplings per cell, supercells of some thousands of spins): 17 s on 16 vCPUs (Intel Xeon).", "Together these used 1.9 vCPU-hours."]}}